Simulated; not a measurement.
{"formula": "VIr3Al2", "space_group": "P4/mmm", "property": "Bader charges", "method": {"name": "r²SCAN, with Bader's analysis of the density", "program": "our DFT code", "known_error": "In our tests on over 100 crystals, our DFT code's and VASP's mean charges of an element differed by 0.01 e in the median, and by about 0.3 e at most, in perchlorates, where our DFT code's match a calculation with all the electrons."}, "notes": ["Sites are numbered by element in the order of the structure's list, and are given only where an element's atoms differ by 0.05 e or more.", "A Bader charge is not an oxidation state: in a salt it's usually smaller, and in an alloy it also counts how the atoms share the space.", "Our own script averages the atoms' charges, and gives any maximum of the density on a bond between two like atoms of a non-metal or metalloid to those atoms.", "Electrons between the atoms, as in an electride, count as an atom's unless the density has a maximum there.", "The values leave out spin–orbit coupling.", "The remaining notes are on the crystal's structure and ground state.", "r²SCAN can give a metal moments that are too large, or that the real one lacks, and can choose the wrong order."], "caution": "The crystal's structure or ground state is in some doubt; see the notes after the results.", "structure": {"cell": {"a": 2.881, "c": 9.807}, "sites": [["V", "1a", 0, 0, 0], ["Ir", "1d", 0.5, 0.5, 0.5], ["Ir", "2h", 0.5, 0.5, 0.1783], ["Al", "2g", 0, 0, 0.3391]], "relaxed_in": "r²SCAN", "starting_structure": "a calculated one from the Alexandria database"}, "values": {"mean_charges_e": {"V": 1.29, "Ir": -1.95, "Al": 2.28}, "charges_of_unlike_sites_e": {"Ir1": -2.3, "Ir2": -1.77}, "mean_basin_volumes_Å3": {"V": 9.3, "Ir": 21.3, "Al": 4.1}}, "ground_state": {"method": "r²SCAN", "program": "our DFT code", "energy_above_hull_meV_per_atom": 16, "magnetic_order": "antiferromagnetic"}, "notes_on_the_results": {"notes": ["The remaining notes are on the crystal's structure and ground state.", "In its magnetic order, a distortion shifts atoms by up to 0.04 Å, which is averaged out in the structure that is given."]}, "run_times": {"this_property": ["Our DFT code, r²SCAN single point with Bader charges (24 atoms, 280 k-points, spin-polarised): 48 s on 16 vCPUs (AMD EPYC)."]}}